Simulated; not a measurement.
{"formula": "HgMnGeS3", "space_group": "Cmcm", "property": "band gap", "method": {"name": "HSE06, without phonons or spin–orbit coupling", "program": "dft", "known_error": "In our tests HSE06 left no gap in two magnets that are measured to have one of about 1 eV or more."}, "notes": ["The calculation keeps the crystal's symmetry, so it could miss a gap that needs orbitals or charges to order, or atoms to pair.", "The remaining notes are on the crystal's structure and ground state.", "A non-collinear magnetic order, of which none was calculated, may be lower.", "Without a U, r²SCAN can turn an insulating sulfide or selenide with moments into a metal, as r²SCAN did GaV₄S₈ in our tests, though most such metals had no gap in HSE06 either.", "r²SCAN can give a metal moments that are too large, or that the real one lacks, and can choose the wrong order."], "caution": "The crystal's structure or ground state is in some doubt; see the notes after the results.", "values": {"band_gap_eV": 0.0}, "structure": {"cell": {"a": 3.463, "b": 13.47, "c": 10.536}, "sites": [["Hg", "4c", 0, 0.2938, 0.25], ["Mn", "4a", 0, 0, 0], ["Ge", "4c", 0, 0.6257, 0.25], ["S", "4c", 0, 0.0045, 0.25], ["S", "8f", 0, 0.3806, -0.0066]], "relaxed_in": "r²SCAN", "starting_structure": "a calculated one from the Open Quantum Materials Database"}, "ground_state": {"method": "r²SCAN", "program": "dft", "energy_above_hull_meV_per_atom": 134, "band_gap_eV": 0.0, "band_gap_with_spin_orbit_eV": 0.0, "magnetic_order": "antiferromagnetic"}, "notes_on_the_results": {"notes": ["The remaining notes are on the crystal's structure and ground state.", "In its magnetic order, a distortion strains the crystal by up to 1.1% and shifts atoms by up to 0.08 Å, which is averaged out in the structure that is given."]}, "run_times": {"this_property": ["HSE06 single point with band energies, 2 runs (24 atoms, 32 k-points, bands at 6 k-points, spin-polarised): 85 s to 1.8 min each on 32 vCPUs (Intel Xeon).", "PBEsol+U single point, 2 runs (24 atoms, 8 k-points, spin-polarised): 20 to 21 s each on 4 vCPUs (Intel Xeon).", "PBEsol+U search for the lowest filling of the orbitals (24 atoms, 8 k-points, spin-polarised, light settings): 64 s on 4 vCPUs (Intel Xeon).", "Together these used 1.8 vCPU-hours."]}}